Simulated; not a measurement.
{"formula": "Li2LaAcF8", "space_group": "I-4", "property": "orbital make-up of the electronic states", "method": {"name": "r²SCAN, with Löwdin's projections of the states", "program": "our DFT code", "known_error": "In our tests on 61 crystals, our DFT code and VASP agreed within 0.05 eV on a centre and 1 point on a share nine times in ten, but another choice of orbitals often changes a share by 10 to 60% of itself, and typically moves a centre by 0.1 eV, or by 0.3 for an early metal's d and 0.7 for a metal's p."}, "notes": ["Our DFT code projects the states on free atoms' orbitals, made orthogonal by Löwdin's method, and our own script averages over energy, so counts and shares are approximate.", "A shell's centre is the mean energy of the middle 80% of its filled states, over all its element's atoms, and its marks are the means around their 10% and 90% points. Its count includes its share of the bonds, so a formally empty shell has one too.", "What a shell has below the lowest energy that is counted, as in the 2s bands of N, O and F, is left out, so its count can be short.", "Energies are from the valence-band top, and states are counted down to −12 eV. A shell may have gaps between its marks, so its centre is a mean and needn't be a level. Weight in a distant band can pull a mark far out, and the centre too.", "The shares of the highest filled and the lowest empty state are means over any states that are degenerate with them. Those within 0.3 eV can differ, since a flatter band nearby can outweigh that state.", "The rest of the states lies in shells that aren't named, such as most elements' outer s, or in no orbital, as between the atoms. Most metals' empty p shells aren't projected on, so their neighbours' counts and shares take in part of that weight.", "The d shells of La and Ac are wide enough to take in part of the neighbours' states, so their weight in the filled states can be too high.", "The f shell of La is empty in the free atom, so its count is mixed in from other states, and its weight in the filled states depends much on the projection.", "The f shell of Ac is empty in the free atom, so its count is mixed in from other states, and its weight in the filled states depends much on the projection.", "r²SCAN puts the empty f levels of La too low, so their share of the lowest empty states can be too high.", "The values leave out spin–orbit coupling.", "The remaining notes are on the crystal's structure and ground state.", "The gap of a halide in r²SCAN is typically 25 to 35% too narrow, by our tests.", "With spin–orbit coupling a gap in r²SCAN is usually too narrow, so it needn't be nearer the real one than the gap without."], "structure": {"cell": {"a": 5.349, "c": 11.914}, "sites": [["Li", "2a", 0, 0, 0], ["Li", "2c", 0, 0.5, 0.25], ["La", "2b", 0, 0, 0.5], ["Ac", "2d", 0, 0.5, 0.75], ["F", "8g", 0.1388, 0.2289, 0.3312], ["F", "8g", 0.1512, 0.7277, 0.9242]], "relaxed_in": "r²SCAN", "starting_structure": "a calculated one from the Alexandria database"}, "values": {"filled_shells": {"La 5d": {"electrons_per_atom": 0.9, "centre_eV": -1.72, "lower_mark_eV": -2.2, "upper_mark_eV": -0.9}, "La 4f": {"electrons_per_atom": 0.2, "centre_eV": -0.99, "lower_mark_eV": -1.7, "upper_mark_eV": -0.3}, "Ac 6d": {"electrons_per_atom": 0.8, "centre_eV": -1.68, "lower_mark_eV": -2.2, "upper_mark_eV": -0.9}, "Ac 5f": {"electrons_per_atom": 0.4, "centre_eV": -1.13, "lower_mark_eV": -2.1, "upper_mark_eV": -0.4}, "F 2p": {"electrons_per_atom": 5.6, "centre_eV": -0.99, "lower_mark_eV": -2.0, "upper_mark_eV": -0.2}}, "shares_within_0.3_eV_of_the_valence_band_top_percent": {"F 2p": 96, "the rest": 3}, "shares_within_0.3_eV_of_the_conduction_band_bottom_percent": {"La 4f": 97, "F 2p": 1, "La 5d": 1}, "shares_of_the_highest_filled_state_percent": {"F 2p": 97, "the rest": 2}, "shares_of_the_lowest_empty_state_percent": {"La 4f": 99, "F 2p": 1}}, "ground_state": {"method": "r²SCAN", "program": "our DFT code", "energy_above_hull_meV_per_atom": 59, "magnetic_order": "none"}, "run_times": {"this_property": ["Our DFT code, r²SCAN single point with density of states (12 atoms, 5×5×5 k-mesh, 12×12×12 k-mesh for the density of states): 21 s on 16 vCPUs (AMD EPYC)."]}}